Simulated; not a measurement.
{"formula": "Y4AlN3", "space_group": "P6_3/mmc", "property": "vacancy", "of": {"defect": "Al vacancy", "charge": 0}, "method": {"name": "r²SCAN supercell, relaxed in a fixed cell", "program": "dft", "known_error": "In 25 pure metals the vacancy's energy was 0.3 eV from the measured one on average and up to 1.1 eV off; no alloy or metallic compound was checked, and of magnetic compounds only two oxides, whose O vacancies were 0.3 and 0.9 eV too high."}, "values": {"formation_energy_with_its_atom_put_in_its_element_eV": null, "element_as": null, "change_of_net_moment_muB": null}, "structure": {"cell": {"a": 3.478, "c": 26.678}, "sites": [["Y", "4e", 0, 0, 0.1555], ["Y", "4f", "1/3", "2/3", 0.0517], ["Al", "2c", "1/3", "2/3", 0.25], ["N", "2a", 0, 0, 0], ["N", "4f", "1/3", "2/3", 0.6078]], "relaxed_in": "r²SCAN", "starting_structure": "a calculated one from the Open Quantum Materials Database"}, "ground_state": {"method": "r²SCAN", "program": "dft", "energy_above_hull_meV_per_atom": 86, "magnetic_order": "none"}, "notes_on_the_results": {"notes": ["Its energy isn't settled. Of the 87 atoms over 5.3 Å away, it moves 3 by more than the 0.5 Å that is allowed. The largest such move is Al's 0.69 Å, so the supercell may be too small for it, or the crystal unstable. The crystal itself has a lower form, into which the defect lets it relax. With the atom put back, the supercell of 112 atoms relaxes to 3 meV per atom under the crystal, or 0.37 eV in all. There Al has moved furthest, by 0.71 Å, and to within 0.1 Å the space group is P-6. In a metal, so small a gain may come from the sampling of k-points. In a supercell of 112 atoms that repeats every 9.2 Å, the calculation gave 1.10 eV for the vacancy, against fcc Al (space group Fm-3m). The vacancy is set against the supercell relaxed without it, which lies 0.37 eV under the undistorted crystal. A lone vacancy's energy in this crystal may be very different, so nothing here counts as a value. A learned potential (PET-OMat) finds the crystal itself ready to distort, as DFT does, so DFT started from the undistorted crystal. Other minima weren't looked for, and one may be lower."]}, "run_times": {"this_property": ["Choice of a supercell: 2 s on 16 vCPUs (Intel Xeon).", "The learned potential PET-OMat, relaxations of a supercell with a vacancy (111 atoms, 1 defect position): 74 s on 16 vCPUs (Intel Xeon).", "r²SCAN relaxation in a fixed cell (111 atoms, 9 k-points, 8 steps): 1.9 min on 16 vCPUs (AMD EPYC).", "r²SCAN relaxation in a fixed cell (112 atoms, 9 k-points, 8 steps): 6 s on one H100 GPU.", "r²SCAN single point, 3 runs: from 93 s (16 atoms, 1,029 k-points) to 4.8 min (111 atoms, 147 k-points) on 16 vCPUs (AMD EPYC), summing to 9.3 min.", "r²SCAN single point (16 atoms, 63 k-points): 42 s on 4 vCPUs (Intel Xeon Platinum 8488C).", "Together these used 3.4 vCPU-hours and 6 s of an H100.", "Its runs, timed or not, include those on the perfect crystal, but not any shared ones behind its element's energy."]}}